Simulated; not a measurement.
{"formula": "TaRuAs", "space_group": "F-43m", "property": "point defect", "of": {"defect": "Si on As's site"}, "method": {"name": "HSE06 supercell at one k-point, with the atoms held where r²SCAN left them after a search in PBEsol, and corrected for its size", "program": "VASP 6.6.1, with our DFT code for the band gap and the permittivities, and pydefect 0.10.1 for the correction"}, "notes": ["Charges from +1 to −1 were calculated, in a supercell of 48 atoms whose images lie 10.3 Å apart. There, at one mean-value k-point, away from Γ, VASP relaxed eight defect structures with PBEsol, and then, with r²SCAN, the best at each charge that the defect held. A relaxation stops, often at its first step in the second functional, once it is predicted to gain under 4 meV more in the first or 8 meV in the second, and that gain is counted. One that runs out of steps may have up to 50 meV left. The size correction (after Kumagai and Oba) uses a static permittivity of 29.", "This method can miss carriers that trap themselves on low-spin Co in its oxides, so it may miss one on Ru here, and a shallow level may in truth be deep.", "Only the nearest neighbours are listed, so longer bonds may be left out.", "A shallow level's depth isn't the hybrid's own, since the model takes its mass and permittivity from the study in r²SCAN."], "caution": "Some of these results are doubtful; see the notes after them.", "structure": {"cell": {"a": 5.934}, "sites": [["Ta", "4a", 0, 0, 0], ["Ru", "4c", 0.25, 0.25, 0.25], ["As", "4b", 0.5, 0.5, 0.5]], "relaxed_in": "r²SCAN", "starting_structure": "a calculated one from the Alexandria database"}, "values": {"host_band_gap_eV": 1.33, "stable_charges": [0, -1], "transition_levels": [{"charges": "0/-1", "above_valence_band_eV": 0.01, "below_conduction_band_eV": 1.32, "kind": "shallow acceptor"}]}, "ground_state": {"method": "r²SCAN", "program": "our DFT code", "energy_above_hull_meV_per_atom": 0, "magnetic_order": "none"}, "notes_on_the_results": {"notes": ["VASP then ran HSE06 on two of the defect's structures and on the perfect cell, with the atoms held. Those are the states that were stable in r²SCAN or might become so, and the hybrid hasn't tested any other charge. The valence-band top is the perfect cell's highest level, moved by r²SCAN's step from its k-point to the true top, and the gap of 1.3 eV is HSE06's by our DFT code. These values leave out spin–orbit coupling, which narrows the ground state's gap by 0.02 eV.", "As the Fermi level rises through the gap, the defect's charge goes from 0 to −1. (0/−1) is shallow: no deeper state of its hole was found, and a hydrogen-like model with a calculated band mass of 0.68 free-electron masses binds it by roughly 0.011 eV. No positive state was found to be stable in the gap.", "Counting from the valence-band top, the study from r²SCAN's energies, in the same gap, has (0/−1) shallow, about 0.011 eV from the valence-band top by a hydrogen-like model.", "At a charge of −1, it has 4 Ru at 2.56 Å and 6 Ta at 2.94 Å, where As had 4 Ru at 2.57 Å and 6 Ta at 2.97 Å.", "In HSE06 some of the charge is in a band at a charge of 0, so that state is left out.", "These further numbers aren't settled. A state at a charge of 0 isn't counted, since some of the charge is in a band. If it is counted, then by HSE06's own states, at 0 and −1, (0/−1) lies 0.05 eV inside the valence band. The energy of so spread a hole depends on the cell. At its one k-point, the perfect crystal's highest filled level lies 0.37 eV below the valence-band top, and the hole gains up to 0.16 eV by exchange with itself.", "The remaining notes are on the crystal's structure and ground state.", "At its size, the gap in r²SCAN is typically 20 to 40% too narrow, by our tests, and can be under half the real one."], "on_the_method": {"known_error": "Only two deep acceptors' levels were checked, which were 0.06 and 0.13 eV deeper than measured."}}, "run_times": {"this_property": ["Our DFT code, r²SCAN single point (3 atoms, 6×6×6 k-mesh): 5 s on 4 vCPUs (Intel Xeon).", "Our DFT code, HSE06 single point with band energies (3 atoms, 7×7×7 k-mesh, bands at 4 k-points): 38 s on 16 vCPUs (AMD EPYC).", "Our DFT code, r²SCAN single point with band energies (3 atoms, 7×7×7 k-mesh, bands at 4 k-points): 4 s on 4 vCPUs (AMD EPYC).", "Our DFT code, r²SCAN DFPT Γ-point phonons, permittivity and Born charges with their ground state (3 atoms, 432 k-points, further k-points of its own for the field's response): 23 s on 4 vCPUs (AMD EPYC).", "pydefect, finite-size charge corrections, 8 runs: 2 to 3 s each on 4 vCPUs, summing to 21 s.", "Its runs, timed or not, include those on the perfect crystal, and the semilocal search for the defect's structures."]}}